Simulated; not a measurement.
{"title": "Diffusion of Y through IrAl, by Ir vacancies", "series": ["Guests in IrAl, on the Ir site", "Y in intermetallic compounds, on a host atom's site"], "method": "Plane-wave PAW DFT in our DFT code, in a neutral periodic cell of the ideal crystal, of fixed size, at 0 K, with no zero-point energy or spin–orbit coupling. The learned potential PET-OMat-S 1.0 proposed starting structures, and gives none of the values. r²SCAN relaxed them with quicker settings: a 2×2×2 k-mesh, a smearing of 0.2 eV, coarser grids, larger cores for a host's late metals, and plane waves that fade out around 390 eV. r²SCAN's energies are single points at those structures, on a 5×5×5 mesh (interpolated from a coarser one) with that cutoff at 570 eV and a search for lower electronic and magnetic states, and are extrapolated from a smearing of 0.1 eV to none. PBEsol, RPBE and optB86b-vdW gave single points on the coarse mesh, with spin only where r²SCAN has moments and with those structures stretched to each one's own lattice, and take r²SCAN's correction for the mesh.", "search": "The potential found 8 forms and tried 45 paths between them. r²SCAN then made 8 relaxations, screened the saddles that could matter by single points, and made 4 climbing-image elastic bands, from bent starts. No saddle's vibrations were calculated. The search allows one vacancy, within 5.4 Å of the guest, and at most one host atom on a wrong site, so it leaves out clusters of vacancies. This is diffusion through the perfect lattice, while in a real film grain boundaries are often much faster.", "definitions": "The migration barrier is the highest saddle of the lowest path found on which the guest can travel without end, over the defect's lowest form. The pair has to travel as a whole, so the vacancy must also get round the guest, or leave it and come back. A binding energy is positive where the two attract. The activation energies are the highest saddle over the lone guest on its site, with and without the cost of making the vacancy, and hold at low temperature while few guests are paired. But where a vacancy costs less than the binding energy, most guests on these sites are paired in equilibrium, so the one with equilibrium vacancies counts from the pair, and equals the migration barrier. Clusters aren't allowed for. A guest that prefers another sort of site has to pay that difference too. A removed host atom joins its own pure element (face-centred cubic Ir; face-centred cubic Al), so energies for different sites aren't for one equilibrium. A relaxation volume is by how much the defect would swell a free crystal, and directions are on the conventional cell's three axes.", "known_errors": "Against measurements, the main method's activation energies with equilibrium vacancies, taken at a pure element's chemical potential or midway between the two and not at these records' narrower limits, were 51% off on average (2.25 eV, and at worst 101% too high, for Mo in MoSi₂) for 10 cases in TiC, ZrC, NbC, NiAl, MoSi₂, TiSi₂, CoSi₂ and TiN, and 9 were too high. That misses our mark for the values. The other functionals erred alike. The cell's size and the search's limits explain a part. The rest, which wasn't tested, is probably that real samples are off stoichiometry, and diffuse by clusters of defects or along boundaries. So diffusion in a real film may be many decades faster. The barrier wasn't checked apart from the other terms. In tests, a final mesh 1.6 times as dense moved 9 barriers by 0.01 eV on average (0.4% of their size, and 0.03 eV at most), and 21 vacancies' formation energies by 0.03 eV on average (1.4% of their size, and 0.13 eV at most). Cells of twice the size moved 14 barriers by 0.09 eV on average (3.0% of their size, and 0.39 eV at most), and 12 vacancies' formation energies by 0.07 eV on average (2.3% of their size, and 0.29 eV at most). VASP in our DFT code's place moved 7 barriers by 0.01 eV on average (0.3% of their size, and 0.02 eV at most), and 4 vacancies' formation energies by 0.01 eV on average (0.3% of their size, and 0.02 eV at most). The search can miss a lower path or form. Of 53 routes that a test searched again, twice as hard and with other potentials, 4 ended with a saddle or a resting form over 0.1 eV lower, and 2 with one that much higher, by up to 23% of the barrier. Binding energies are less sure in proportion. The denser mesh moved 7 of them by 0.03 eV on average (9% of their size, and 0.06 eV at most), and the larger cells moved 10 by 0.04 eV (10%, and 0.14 eV at most).", "doubts": ["Some of these results are doubtful; see the notes after them."], "host": {"name": "IrAl", "structure": "CsCl type", "space_group": "Pm-3m (221)", "r²SCAN lattice constants, Å": [2.994, 2.994, 2.994], "r²SCAN bulk modulus, GPa": 250, "supercell": "108 sites, at least 12.7 Å from their images", "formation energy, eV per atom": {"r²SCAN": -1.04, "PBEsol": -0.93, "RPBE": -0.92, "optB86b-vdW": -0.93}, "r²SCAN mean Bader charges, e": {"Ir": -2.33, "Al": 2.33}}, "values": {"migration barrier, eV": {"r²SCAN": 4.32, "PBEsol": 4.17, "RPBE": 3.74, "optB86b-vdW": 3.85}, "vacancy's formation energy, eV": {"against pure Ir": {"r²SCAN": 0.61, "PBEsol": 0.62, "RPBE": 0.56, "optB86b-vdW": 0.57}}, "binding energy of the lowest pair, eV": {"r²SCAN": 0.45, "PBEsol": 0.41, "RPBE": 0.38, "optB86b-vdW": 0.39}, "activation energy at a fixed concentration of vacancies, eV": {"r²SCAN": 3.87, "PBEsol": 3.76, "RPBE": 3.36, "optB86b-vdW": 3.46}, "r²SCAN binding energy of a pair 5.19 Å apart, eV": 0.45, "the path's highest hop that moves the guest": {"in which": "an atom of Al moves 2.45 Å and the guest moves 2.35 Å", "its top over the lowest pair, eV": {"r²SCAN": 1.39, "PBEsol": 1.42, "RPBE": 1.36, "optB86b-vdW": 1.44}}, "directions": "That barrier is for travel in all three dimensions.", "agreement": "r²SCAN, PBEsol, RPBE and optB86b-vdW put the migration barrier from 3.74 to 4.32 eV, a spread of 13% of r²SCAN's value."}, "rates": {"about": "Each is log₁₀ of a rate in s⁻¹, as ν exp(−E/kT) with that functional's energy. ν is 3.4 THz, the frequency in a sine-shaped well of the limiting hop's r²SCAN height, length and mass. That leaves out the entropy and the number of equivalent hops, which can add two or more decades, and an error of 0.1 eV is 0.75 decades at 400 °C.", "one pair's passages over the highest saddle": {"100 °C": {"r²SCAN": -45.8, "PBEsol": -43.8, "RPBE": -38.0, "optB86b-vdW": -39.5}, "400 °C": {"r²SCAN": -19.8, "PBEsol": -18.7, "RPBE": -15.5, "optB86b-vdW": -16.3}, "800 °C": {"r²SCAN": -7.8, "PBEsol": -7.1, "RPBE": -5.0, "optB86b-vdW": -5.6}}}, "the lowest form, in r²SCAN": {"form": "The guest is on a site of Ir, 0.22 Å from its centre. Empty site: Ir (5.0 Å from the guest).", "guest's nearest atoms' distances, Å": {"Al": [2.72, 2.73, 2.73, 2.8, 2.8, 2.81, 2.88, 2.93], "Ir": [2.85, 2.85, 2.87, 3.11, 3.11, 3.11]}, "guest's Bader charge, e": 1.41, "guest's Bader volume, Å³": 12.7, "guest's moment, μB": 0.0, "relaxation volume, Å³": 8.5, "atoms around the guest (x y z from it, Å)": "Al -1.47 1.47 -1.76; Al -1.46 -1.76 1.47; Al 1.76 1.46 1.47; Al -1.43 -1.71 -1.70; Al 1.71 1.43 -1.70; Al 1.71 -1.71 1.43; Ir -2.84 -0.16 -0.15; Ir 0.16 2.84 -0.15; Ir 0.16 -0.16 2.86; Al 1.66 -1.66 -1.66; Al -1.69 1.69 1.70; Ir 0.13 -0.13 -3.10; Ir 3.11 -0.13 -0.12; Ir 0.13 -3.11 -0.12"}, "the highest saddle, in r²SCAN": {"on a hop in which": "an atom of Ir moves 3.06 Å", "guest's nearest atoms' distances, Å": {"Al": [2.73, 2.73, 2.86, 2.86, 2.87, 2.93, 2.94, 2.97], "Ir": [2.76, 2.76, 2.88, 3.21, 3.27, 3.27]}, "guest's Bader charge, e": 1.46, "guest's Bader volume, Å³": 13.1, "guest's moment, μB": 0.0, "relaxation volume, Å³": 18.0, "atoms around the guest (x y z from it, Å)": "Al -1.94 1.42 1.30; Al 1.30 1.42 -1.94; Ir 2.72 -0.17 -0.43; Ir -0.43 -0.17 2.72; Al 1.27 -1.75 -1.87; Al -1.87 -1.75 1.27; Al -1.77 1.40 -1.77; Ir -0.35 2.84 -0.35; Al 1.43 -2.12 1.43; Al 2.07 0.29 2.07; Al -1.73 -1.69 -1.73; Ir -0.28 -3.18 -0.28; Ir -0.25 -0.18 -3.26; Ir -3.26 -0.18 -0.25"}, "path": {"about": "Energies here are r²SCAN's with the quicker settings, over form A, which is the lowest with the final ones. These hops can be repeated without end, and each round advances the guest by 2.12 Å along [0 1 -1] on average.", "forms": {"A": {"energy, eV": 0.0, "form": "The guest is on a site of Ir, 0.22 Å from its centre. Empty site: Ir (5.0 Å from the guest)."}, "B": {"energy, eV": 0.05, "form": "The guest is on a site of Ir, 0.07 Å from its centre. Empty site: Ir (4.2 Å from the guest)."}, "C": {"energy, eV": 0.18, "form": "The guest is on a site of Al, 0.19 Å from its centre. Empty or shared site: Ir (2.4 Å from the guest). An atom of Al (2.8 Å from the guest) stands on a site of Ir."}}, "hops": [{"from": "A", "to": "B", "in which": "an atom of Ir moves 3.06 Å", "top, eV": 4.36}, {"from": "B", "to": "C", "in which": "an atom of Al moves 2.45 Å and the guest moves 2.35 Å", "top, eV": 1.4}, {"from": "C", "to": "C", "in which": "an atom of Al moves 2.57 Å and an atom of Al moves 2.57 Å", "top, eV": 2.08}, {"from": "C", "to": "B", "in which": "an atom of Al moves 2.45 Å and the guest moves 2.35 Å", "top, eV": 1.4}, {"from": "B", "to": "A", "in which": "an atom of Ir moves 3.06 Å", "top, eV": 4.36}]}, "notes_on_the_results": {"doubts": ["In r²SCAN this ideal crystal would gain by forming vacancies at any chemical potentials, so a real one probably differs from it, and nothing is given for an equilibrium.", "In r²SCAN the guest and a vacancy on the Ir sites still attract by 0.45 eV when 5.19 Å apart. If that comes from the cell's size, that site's solution, binding and activation energies are off by up to as much.", "A host atom's hop limits the path, and atoms can take wrong sites well under its top. Cycles with two host atoms on wrong sites weren't tried, so the barrier is an upper bound."]}, "run_times": ["r²SCAN relaxation of the perfect supercell, in our DFT code (108 atoms): 48 s on 16 vCPUs (AMD EPYC).", "r²SCAN single points at the full cutoff, on the fine mesh with a search for lower electronic states, and on the coarse mesh, in our DFT code, 7 runs (107 to 108 atoms): 33 to 39 s each on one H100.", "single points in PBEsol, RPBE, optB86b-vdW, in our DFT code, 4 runs (107 to 108 atoms): 11 to 22 s each on one H100.", "relaxations of a reference crystal or molecule in each functional, in our DFT code, 8 runs (1 to 2 atoms): 6 to 21 s each on 8 vCPUs (AMD EPYC, Intel Xeon).", "a search for forms and paths with the learned potential PET-OMat-S 1.0, which only proposes structures (107 atoms): 470 s on 8 vCPUs (AMD EPYC).", "a stretch of the search for the lowest path, which is many r²SCAN relaxations and elastic bands, in our DFT code (107 atoms): 98 s on one H100.", "a search for single sites' forms with the learned potential PET-OMat-S 1.0, which only proposes structures, 2 runs (107 to 108 atoms): 41 to 259 s each on 4 vCPUs (AMD EPYC, Intel Xeon).", "r²SCAN relaxations of one site, in our DFT code, 2 runs (107 to 108 atoms): 35 to 50 s each on 8 vCPUs (AMD EPYC, AMD EPYC 9755)."]}